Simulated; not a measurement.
{"title": "Selective deposition: binding and first reactions of Si(NCO)₄ [tetrakis(isocyanato)silane] on bare Ru(0001)", "notation": "A star marks what is bound to the surface. NCO is isocyanato.", "series": [{"series": "Selective deposition: Si(NCO)₄ [tetrakis(isocyanato)silane] on each surface", "what_changes": "the surface"}, {"series": "Selective deposition: each precursor on bare Ru(0001)", "what_changes": "the precursor"}], "method": {"slab": "The slab was cut from the bulk crystal, with 4 atomic layers. The lowest 2 are held at the bulk's places. For this record DFT relaxed all but the 32 held atoms of the slab's 64 (Ru₆₄), in a periodic cell of 10.79 by 10.79 Å at 120° (1.01 nm²) that is 27.5 Å high.", "dft": "Plane-wave PAW DFT in our DFT code, with a cutoff of 540 eV (around which the plane waves fade out), a 3×3 mesh of k-points shifted from Γ by 0.5 and 0.5 of a step, Gaussian smearing of 0.2 eV and a dipole correction. Each gas is one molecule in a box, at the same cutoff. Structures were converged on r²SCAN+rVV10's own forces, to 0.03 eV/Å unless a doubt says otherwise, by our optimiser, in which a learned potential only chooses the next point. Each energy is then a single point with a search for lower electronic states, magnetic ones included. The values in optB88-vdW, rev-vdW-DF2 and RPBE are such single points on r²SCAN+rVV10's structures, and not those methods' own minima or saddles. RPBE has no dispersion term, so can put a state that dispersion binds, as it does a large adsorbed molecule, far too high. VASP 6.6.1 repeated r²SCAN+rVV10's single points, with its own PAW datasets and a cutoff of 600 eV.", "search_for_poses": "Poses of the whole molecule were proposed by the learned potential PET-MAD-S 1.6.0 and another learned potential, from 240 starts and by brief heating. DFT relaxed 6 of the lowest. The bound state is the lowest that stayed whole, of those and of the reactions' own starts, and a lower one may exist.", "search_for_reactions": "The sorts of reaction were chosen by rule, from the molecule's groups and the face's sites. Each was searched with the potential PET-MAD (PET-MAD-S 1.6, learned from r²SCAN without spin), with D3(BJ) added, from many docked starts at a few sites of each kind and from the lowest poses, by climbing from half-made bonds and by driving them. DFT followed the likeliest paths of the likeliest sorts, going by their tops and by how firmly their products are held. A product is its own path's, and a lower one may lie at another site. A saddle has a negative curvature in DFT, and was followed down on both sides. No barrier was searched for between the gas, the bound state and a path's own start. A lower path, or another reaction altogether, may exist.", "warnings": "The optimiser's points go through the program's interface for dynamics, which can warn of a trajectory's energy whenever the search jumps to an unrelated structure. A real change of electronic state at a given structure shows against its single point, and is then listed as a doubt.", "states": "All of these are r²SCAN+rVV10's, unless a key names another method. An atom's number is its place in the cell, and a bonded neighbour is any atom within about 1.3 times the sum of the covalent radii, which at a saddle can be a mere contact. Energies count from the surface before the step, with any arriving gas far away. An imaginary wavenumber is from DFT's curvature along a direction that the optimiser's model gave, so its size is a lower limit. Where a molecule has no bound empty level, its LUMO is a state of its box. A d band's centre is taken from 10 eV below the Fermi level to 5 eV above. The dipole is the whole cell's, and is positive where its positive end is on top. Lists of vibrations hold the other atoms still, and so can give a smaller imaginary one. Positions are those of the molecule and the atoms that hold it, with the vacuum along +z."}, "known_errors": ["This method's transition states missed our check against measurements: r²SCAN+rVV10 put 18 of 19, mostly of small molecules on silicon and metals, lower against the gas than experiments do, and was off by 0.38 eV on average (76% of their mean size, or 3.7 decades in a rate at 250 °C), and rev-vdW-DF2 by 0.30 eV (59%). A second check judged r²SCAN+rVV10's mean errors by pass marks that we fixed beforehand. Its measurements are mostly of small molecules, and its desorptions mostly of weakly bound ones, near 200 K. The 55 free-energy barriers to desorption from metals were 22% off, mostly too high, which passes, but is no better than guessing one value for all (rev-vdW-DF2 was 30% off, mostly too low, and misses). Without Au and Ag r²SCAN+rVV10's error is 32%, which would miss. The 31 on bare oxides and graphite were 18% off, which passes (rev-vdW-DF2 was 29% off, and misses). The 20 prefactors of desorption were 1.5 decades off, mostly too high, which only just passes, but is no better than guessing one value for all. The 16 free-energy barriers to a first reaction on metals were 26% off, mostly too low, which misses (rev-vdW-DF2 was 26% off, mostly too low, and misses). The 14 free-energy barriers to a layer's decomposition on metals were 51% off, mostly too high, which misses, and is no better than guessing one value for all (rev-vdW-DF2 was 50% off, and misses). The worst was four times too high, in a perfect layer that left its fragments no free site, and 3 more layers gave no value. The 10 chances that a precursor reacts at a collision were 4.2 decades off, too high in 8, which misses, and is no better than guessing one value for all (rev-vdW-DF2 was 4.0 decades off, too high in 8, and misses). About half of those references are our estimates from the dose that saturates a face, whereas the calculation is for its best site. The 12 chances that H₂ or CH₄ reacts at a collision with a metal were 1.6 decades off, too high in 12, which passes (rev-vdW-DF2 was 1.0 decades off, too high in 10, and passes). The 43 full layers' densities were 27% off, which misses. On metals the outcome was right for 42 of 43 molecules that react on heating, and 18 of 27 that leave whole, which misses. Another 5 of its slowest cases hadn't ended. No rate was checked for a precursor of Mo, Ru or Hf, on a native oxide, or for any precursor on a layer.", "In r²SCAN+rVV10, 39 bound states moved by 0.02 eV on average (1% of the binding), and by 0.2 eV at most. The tops of 34 fastest reactions moved by 0.11 eV (11% of the barrier): four were lower by 0.1 to 0.5 eV, and three were higher, the worst by 0.8 and 1.2 eV. Once a slower reaction's top fell by 0.5 eV, which made it the fastest. Both searches share their potentials and their rules for sites, so they can miss the same path.", "Outside the rates, energies are electronic ones, extrapolated to no smearing, with no zero-point, thermal or entropy terms and no spin–orbit coupling. They hold for this slab and coverage, and the slab's size wasn't varied for this case.", "The face is one ideal slab, without steps, defects or impurities other than any that its description names, and it carries one such molecule in each cell.", "These are calculated steps on ideal slabs, and no forecast of whether or where a film grows, even where the methods agree. A rule that we built on such steps called 22 of 50 published cases of selective deposition rightly (44%), where always saying “no selectivity” gets 25."], "binding": {"value": {"quantity": "adsorption energy, which is negative where it binds. With its sign turned it's the barrier to desorption, if none lies in the way of adsorption", "eV": {"r²SCAN+rVV10": -2.86, "optB88-vdW": -2.28, "rev-vdW-DF2": -2.38, "RPBE": 0.18, "r²SCAN+rVV10 in VASP": -2.89}, "agreement": "The slab's 3 methods with dispersion agree on the sign, and span 0.58 eV, or 20% of r²SCAN+rVV10's value. RPBE, without dispersion, has the opposite sign to r²SCAN+rVV10."}, "relaxed_poses_above_the_lowest_in_r²SCAN+rVV10_eV": "0.00, 0.00, 0.16, 0.16, 0.34, 0.37. These are the relaxations' own energies, before any search for a lower magnetic state.", "held_by": "4 bonds between its C and the face's Ru, 4 bonds between its N and the face's Ru and 1 bond between its O and the face's Ru", "shortest_distances_Å": {"its C to the face's Ru": 2.02, "its N to the face's Ru": 2.11, "its O to the face's Ru": 2.2}, "its_most_stretched_bond": "C–N, by 17%", "states": {"the surface alone": {"bonded_neighbours_Å": {"Ru52": "9 Ru at 2.57 to 2.70", "Ru62": "9 Ru at 2.57 to 2.70"}, "bader_charges_e": {"Ru52": -0.06, "Ru62": -0.06}, "work_function_eV": 5.15, "d_band_centres_from_the_fermi_level_eV": {"Ru52": -1.65, "Ru62": -1.65}, "dipole_e_Å": 0.02}, "the free molecule": {"bonded_neighbours_Å": {"Si65": "N74 1.68, N77 1.68, N71 1.68, N68 1.69", "C73": "O72 1.16, N74 1.20", "C76": "O75 1.16, N77 1.20"}, "bader_charges_e": {"Si65": 3.31, "C73": 2.14, "C76": 2.14}, "homo_lumo_gap_eV": {"r²SCAN+rVV10": 6.81}}, "the bound molecule": {"bonded_neighbours_Å": {"Ru52": "C76 2.07, 9 Ru at 2.63 to 2.73", "Ru62": "C73 2.02, 9 Ru at 2.57 to 2.77", "Si65": "N71 1.68, N68 1.72, N77 1.74, N74 1.75", "C73": "O72 1.28, N74 1.38, Ru62 2.02, Ru61 2.28, Ru57 2.53", "C76": "O75 1.20, N77 1.41, Ru52 2.07"}, "bader_charges_e": {"Ru52": 0.09, "Ru62": 0.12, "Si65": 3.23, "C73": 1.03, "C76": 1.26, "sum over the atoms from the gas": -1.58}, "work_function_eV": 5.46, "dipole_e_Å": -0.17}}, "vibrations": {"method": "r²SCAN+rVV10, harmonic, with imaginary wavenumbers written as negative", "moving_atoms": "C4N4O4Si", "zero_point_energy_less_the_reactants_eV": -0.05, "wavenumbers_per_cm": [2346, 2265, 1689, 1461, 1384, 1328, 1099, 993, 794, 772, 758, 744, 692, 646, 618, 615, 586, 559, 528, 479, 431, 373, 350, 322, 278, 264, 226, 203, 196, 189, 175, 171, 136, 120, 95, 71, 52, 30, 8]}, "positions_Å": "Ru49 1.36 0.76 12.28; Ru50 -0.04 3.06 12.40; Ru52 2.73 -1.59 12.39; Ru57 -4.07 0.80 12.37; Ru61 -1.32 0.80 12.21; Ru62 -2.71 3.20 12.32; Ru64 0.01 -1.51 12.35; Si65 -0.19 0.63 15.11; O66 -2.94 -1.75 14.76; C67 -2.14 -1.07 15.30; N68 -1.32 -0.41 15.88; O69 2.79 2.61 16.41; C70 1.80 2.01 16.30; N71 0.76 1.41 16.26; O72 -3.34 1.27 14.39; C73 -2.38 1.95 13.87; N74 -1.03 1.79 14.11; O75 2.45 -1.31 15.30; C76 1.95 -1.05 14.23; N77 0.78 -0.32 14.01"}, "reactions": [{"sort": "scission of its Si–NCO bond", "equation": "Si(NCO)₄ → Si(NCO)₃* + NCO*", "reacting_bonds": {"where_the_path's_search_began": "with the molecule's Si brought to a Ru atom bonded to nine Ru, and its N to a Ru atom bonded to nine Ru", "bonds_to_break": ["Si65–N77"], "pairs_that_the_search_drew_together": ["Si65–Ru61", "N77–Ru49"]}, "outcome": "One saddle was found on the path. The product has a lower form, which a learned potential found and DFT relaxed, and the way to it wasn't calculated. The reaction energy is that form's.", "doubts": ["Some of these results are doubtful; see the notes after them."], "values": [{"quantity": "barrier, from the bound molecule to the highest saddle", "eV": {"r²SCAN+rVV10": 0.98, "optB88-vdW": 1.05, "rev-vdW-DF2": 0.94, "RPBE": 1.01, "r²SCAN+rVV10 in VASP": 0.99}, "agreement": "The slab's 3 methods with dispersion span 0.11 eV, or 11% of r²SCAN+rVV10's value."}, {"quantity": "energy of the highest saddle, from the reactants apart", "eV": {"r²SCAN+rVV10": -1.88, "optB88-vdW": -1.23, "rev-vdW-DF2": -1.44, "RPBE": 1.19, "r²SCAN+rVV10 in VASP": -1.9}, "agreement": "The slab's 3 methods with dispersion agree on the sign, and span 0.65 eV, or 35% of r²SCAN+rVV10's value. RPBE, without dispersion, has the opposite sign to r²SCAN+rVV10."}, {"quantity": "reaction energy with all the products on the surface, from the reactants apart", "eV": {"r²SCAN+rVV10": -2.53, "optB88-vdW": -1.93, "rev-vdW-DF2": -2.11, "RPBE": 0.25, "r²SCAN+rVV10 in VASP": -2.54}, "agreement": "The slab's 3 methods with dispersion agree on the sign, and span 0.60 eV, or 24% of r²SCAN+rVV10's value. RPBE, without dispersion, has the opposite sign to r²SCAN+rVV10."}], "states": [{"state": "the path's start", "is": "a minimum", "energy_eV": -2.86, "lengths_Å": {"Si65–N77": 1.74, "Si65–Ru61": 3.11, "N77–Ru49": 2.11}, "bonded_neighbours_Å": {"Ru49": "N77 2.11, 9 Ru at 2.57 to 2.72", "Ru61": "N74 2.15, C73 2.28, 9 Ru at 2.51 to 2.80", "Si65": "N71 1.68, N68 1.72, N77 1.74, N74 1.75", "N77": "C76 1.40, Si65 1.74, Ru49 2.11, Ru64 2.18"}, "bader_charges_e": {"Ru49": 0.16, "Ru61": 0.17, "Si65": 3.23, "N77": -1.58, "sum over the atoms from the gas": -1.58}, "work_function_eV": 5.45, "dipole_e_Å": -0.17, "other_bonds_since_the_reactants": "Ru50–N74, Ru52–C76, Ru57–O72, Ru57–C73, Ru61–C73, Ru61–N74, Ru62–C73 and Ru64–N77 formed"}, {"state": "the saddle", "is": "a saddle", "energy_eV": -1.88, "lengths_Å": {"Si65–N77": 2.09, "Si65–Ru61": 2.79, "N77–Ru49": 2.07}, "imaginary_wavenumber_per_cm": 109, "bonded_neighbours_Å": {"Ru49": "N77 2.07, Si65 2.48, 9 Ru at 2.63 to 2.78", "Ru61": "N74 2.20, C73 2.25, 9 Ru at 2.53 to 2.79", "Si65": "N71 1.70, N68 1.75, N74 1.77, N77 2.09, Ru49 2.48", "N77": "C76 1.46, Ru64 2.07, Ru49 2.07, Ru52 2.11, Si65 2.09"}, "bader_charges_e": {"Ru49": -0.03, "Ru61": 0.11, "Si65": 2.81, "N77": -1.2, "sum over the atoms from the gas": -1.52}, "work_function_eV": 5.63, "dipole_e_Å": -0.26, "other_bonds_since_the_reactants": "Ru50–N74, Ru52–C76, Ru52–N77, Ru57–O72, Ru61–C73, Ru61–N74, Ru62–C73 and Ru64–N77 formed"}, {"state": "the path's end", "is": "a minimum", "energy_eV": -1.98, "lengths_Å": {"Si65–N77": 2.6, "Si65–Ru61": 2.89, "N77–Ru49": 2.04}, "bonded_neighbours_Å": {"Ru49": "N77 2.04, Si65 2.42, 9 Ru at 2.69 to 2.83", "Ru61": "N74 2.24, C73 2.31, 9 Ru at 2.53 to 2.77", "Si65": "N71 1.71, N74 1.74, N68 1.75, Ru49 2.42", "N77": "C76 1.38, Ru52 2.02, Ru64 2.02, Ru49 2.04"}, "bader_charges_e": {"Ru49": -0.06, "Ru61": 0.12, "Si65": 2.58, "N77": -1.08, "sum over the atoms from the gas": -1.5}, "work_function_eV": 5.64, "dipole_e_Å": -0.27, "other_bonds_since_the_reactants": "Ru49–Si65, Ru50–N74, Ru52–C76, Ru52–N77, Ru57–O72, Ru61–C73, Ru61–N74, Ru62–C73 and 1 more formed"}, {"state": "the settled product", "bonded_neighbours_Å": {"Ru49": "N71 2.25, 9 Ru at 2.57 to 2.77", "Ru61": "N74 2.14, C73 2.28, Si65 2.45, 9 Ru at 2.52 to 2.78", "Si65": "N68 1.71, N71 1.76, N74 1.81, Ru61 2.45, Ru64 2.51", "N77": "C76 1.23, Ru63 2.15, Ru64 2.16, Ru52 2.22"}, "bader_charges_e": {"Ru49": 0.1, "Ru61": 0.08, "Si65": 2.38, "N77": -1.44}, "work_function_eV": 5.38, "dipole_e_Å": -0.13}], "vibrations_at_its_top": {"method": "r²SCAN+rVV10, harmonic, with imaginary wavenumbers written as negative", "moving_atoms": "C4N4O4RuSi", "zero_point_energy_less_the_reactants_eV": -0.12, "wavenumbers_per_cm": [2322, 2256, 1832, 1445, 1380, 1354, 1042, 758, 735, 724, 686, 627, 614, 592, 573, 541, 503, 486, 456, 417, 375, 358, 339, 302, 286, 266, 240, 203, 200, 193, 187, 178, 172, 149, 138, 125, 108, 87, 52, 47, -8, -99]}, "positions_Å": {"the saddle": "Ru49 1.38 0.80 12.41; Ru50 -0.04 3.07 12.40; Ru52 2.73 -1.59 12.41; Ru57 -4.06 0.80 12.38; Ru61 -1.31 0.81 12.25; Ru62 -2.71 3.20 12.30; Ru64 -0.03 -1.60 12.34; Si65 0.21 0.78 14.60; O66 -2.62 -1.68 14.75; C67 -1.71 -1.01 15.10; N68 -0.78 -0.36 15.48; O69 3.36 2.52 15.84; C70 2.33 1.97 15.78; N71 1.26 1.41 15.77; O72 -3.23 1.27 14.42; C73 -2.34 1.99 13.87; N74 -0.98 1.99 14.07; O75 2.65 -1.67 15.51; C76 2.39 -1.48 14.37; N77 1.28 -0.80 13.73", "the settled product": "Ru49 1.44 0.80 12.35; Ru50 -0.04 3.06 12.39; Ru52 2.72 -1.60 12.31; Ru57 -4.07 0.79 12.38; Ru61 -1.33 0.80 12.21; Ru62 -2.71 3.19 12.31; Ru63 1.35 -3.89 12.30; Ru64 -0.02 -1.54 12.50; Si65 -0.32 0.14 14.34; O66 -2.77 -1.77 16.53; C67 -1.85 -1.18 16.14; N68 -0.86 -0.58 15.80; O69 2.82 1.82 16.04; C70 2.08 1.26 15.35; N71 1.35 0.65 14.59; O72 -3.35 1.22 14.38; C73 -2.41 1.94 13.87; N74 -1.06 1.77 14.10; O75 1.82 -2.68 16.21; C76 1.60 -2.56 15.07; N77 1.38 -2.43 13.87"}, "notes_on_the_results": {"doubts": ["Another proposed path, which might be lower, came to nothing in DFT. It reacted in another way first."]}}], "rates": {"about": "Rates are by transition-state theory, from each named method's energies on r²SCAN+rVV10's structures, with a value for each temperature. The spread is the range of the methods' logarithms. rev-vdW-DF2 and optB88-vdW are close kin, so their agreement shows little. Gases are ideal, with their translation, rigid rotation, symmetry number and spin. Calculated vibrations are r²SCAN+rVV10's harmonic ones, of the whole molecule and of the surface's light atoms that it engages. A small imaginary one counts as real, and any under 50 cm⁻¹ is raised to that. Every site is taken to cover 0.2 nm², to match the calculated one, to ignore its neighbours and to trap each molecule that strikes it while it's empty. Desorption follows from that by detailed balance. “At once” marks a constant over kT/h, about 10¹³ s⁻¹, where this theory fails and no spread is given. A reaction's rate is how fast an unreacted site is converted for good, if that were its only reaction. A product can fall back until its by-product leaves, or until a further step uses it up, which is assumed to take a second. Only the time that a site spends unreacted is counted, so a rate can exceed that step's. The rate includes the wait for a molecule, so it can't exceed the collisions, and methods that all reach that limit may still differ on the barrier. Tunnelling, other conformers and a weakly bound molecule's free gliding are left out, so the spread isn't the whole error. These are single steps on an ideal face, and not rates of growth.", "celsius": [150, 250, 350, 450], "gas_pressure_Pa": 10, "log10_collisions_with_a_site_per_second": [4.3, 4.2, 4.2, 4.1], "the_whole_molecule": {"vibrations": "calculated", "entropy_of_adsorption_J_per_mol_K_at_250_C_and_1_bar": -286, "desorption": {"log10_prefactor_per_second_at_250_C": 23.0, "arrhenius_activation_energy_eV_at_250_C": {"r²SCAN+rVV10": 2.89, "rev-vdW-DF2": 2.41, "optB88-vdW": 2.31}, "log10_rate_constant_per_second": {"r²SCAN+rVV10": [-11.5, -4.9, -0.5, 2.7], "rev-vdW-DF2": [-5.8, -0.3, 3.4, 6.1], "optB88-vdW": [-4.6, 0.7, 4.3, 6.8], "spread": [6.9, 5.6, 4.8, 4.1]}}, "log10_share_of_sites_taken_if_it_did_not_react": {"r²SCAN+rVV10": [0.0, 0.0, 0.0, 0.0], "rev-vdW-DF2": [0.0, 0.0, -0.1, -2.0], "optB88-vdW": [0.0, 0.0, -0.3, -2.6], "spread": [0.0, 0.0, 0.3, 2.6]}}, "reactions": [{"equation": "Si(NCO)₄ → Si(NCO)₃* + NCO*", "note": "By r²SCAN+rVV10 at 150 °C its product mostly falls back, so its rate rests on the assumed further step, and would be higher if that is quicker, as when its parts move apart on the metal or one of them desorbs.", "vibrations": "calculated", "over_its_transition_state_from_the_bound_molecule": {"log10_prefactor_per_second_at_250_C": 13.1, "arrhenius_activation_energy_eV_at_250_C": {"r²SCAN+rVV10": 0.95, "rev-vdW-DF2": 0.91, "optB88-vdW": 1.01}, "log10_rate_constant_per_second": {"r²SCAN+rVV10": [1.8, 4.0, 5.4, 6.5], "rev-vdW-DF2": [2.3, 4.4, 5.8, 6.8], "optB88-vdW": [1.1, 3.4, 4.9, 6.1], "spread": [1.2, 1.0, 0.9, 0.7]}}, "log10_reverse_rate_constant_per_second": {"r²SCAN+rVV10": [4.3, 5.6, 6.5, 7.2], "rev-vdW-DF2": [4.0, 5.4, 6.4, 7.1], "optB88-vdW": [3.7, 5.2, 6.2, 6.9], "spread": [0.6, 0.4, 0.3, 0.3]}, "log10_rate_of_first_reaching_its_product_per_site_per_second": {"r²SCAN+rVV10": [1.8, 3.8, 4.2, 4.1], "rev-vdW-DF2": [2.3, 4.0, 4.2, 4.1], "optB88-vdW": [1.1, 3.3, 4.0, 3.4], "spread": [1.2, 0.7, 0.2, 0.7]}, "log10_rate_per_site_per_second": {"r²SCAN+rVV10": [-2.4, -1.6, -1.1, -0.7], "rev-vdW-DF2": [-1.7, -1.0, -0.7, -2.2], "optB88-vdW": [-2.6, -1.8, -1.6, -3.4], "spread": [0.9, 0.8, 0.9, 2.7]}}]}, "run_times": ["relaxations with a learned potential, and not DFT, 2 runs (77 atoms): 1 to 60 s each on one shared H100.", "anneals by molecular dynamics, and relaxations with a learned potential, and not DFT, 2 runs (77 atoms): 33 to 65 s each on one shared H100.", "search for poses with the learned potential PET-MAD-S 1.6.0 and D3 (77 atoms): 1,275 s on 16 vCPUs (AMD EPYC).", "r²SCAN+rVV10 relaxation in our DFT code, with the learned potential PET-MAD choosing the steps, 8 runs (64 to 77 atoms): 103 to 574 s each on 16 vCPUs (AMD EPYC, Intel Xeon).", "r²SCAN+rVV10 single point in our DFT code, with a search for lower electronic states, 6 runs (64 to 77 atoms): 662 to 2,612 s each on 16 vCPUs (AMD EPYC, Intel Xeon).", "r²SCAN+rVV10 relaxation of a molecule in our DFT code, with the learned potential PET-MAD choosing the steps (13 atoms): 42 s on 8 vCPUs (AMD EPYC).", "r²SCAN+rVV10 single point of a molecule in our DFT code, with a search for lower electronic states (13 atoms): 39 s on 8 vCPUs (AMD EPYC).", "search for the step's paths with the learned potential PET-MAD and D3(BJ) (77 atoms): 2,848 s on 16 vCPUs (Intel Xeon).", "r²SCAN+rVV10 search for saddles and their ends in our DFT code, with the learned potential PET-MAD choosing the steps (77 atoms): 4,862 s on 32 vCPUs (Intel Xeon).", "rev-vdW-DF2 single point in our DFT code, with a search for lower electronic states, 3 runs (64 to 77 atoms): 224 to 512 s each on 16 vCPUs (AMD EPYC).", "optB88-vdW single point in our DFT code, with a search for lower electronic states, 3 runs (64 to 77 atoms): 247 to 375 s each on 16 vCPUs (AMD EPYC).", "RPBE single point in our DFT code, with a search for lower electronic states, 3 runs (64 to 77 atoms): 226 to 1,383 s each on 16 vCPUs (AMD EPYC, Intel Xeon).", "rev-vdW-DF2 single point of a molecule in our DFT code, with a search for lower electronic states (13 atoms): 60 s on 8 vCPUs (Intel Xeon).", "optB88-vdW single point of a molecule in our DFT code, with a search for lower electronic states (13 atoms): 60 s on 8 vCPUs (Intel Xeon).", "RPBE single point of a molecule in our DFT code, with a search for lower electronic states (13 atoms): 34 s on 8 vCPUs (Intel Xeon).", "rev-vdW-DF2 single points on 3 structures in our DFT code, with a search for lower electronic states (77 atoms): 3,150 s on 16 vCPUs (Intel Xeon).", "optB88-vdW single points on 3 structures in our DFT code, with a search for lower electronic states (77 atoms): 3,395 s on 16 vCPUs (Intel Xeon).", "RPBE single points on 3 structures in our DFT code, with a search for lower electronic states (77 atoms): 2,923 s on 16 vCPUs (Intel Xeon).", "r²SCAN+rVV10 force constants by finite differences in our DFT code, 4 runs (64 to 77 atoms): 490 to 6,155 s each on 16 vCPUs (AMD EPYC, Intel Xeon).", "r²SCAN+rVV10 force constants by finite differences in our DFT code (13 atoms): 1,872 s on 8 vCPUs (Intel Xeon)."]}